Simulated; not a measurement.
{"formula": "SrHf2Pt2", "space_group": "I4/mmm", "property": "orbital make-up of the electronic states", "method": {"name": "r²SCAN, with Löwdin's projections of the states", "program": "our DFT code", "known_error": "In our tests on 61 crystals, our DFT code and VASP agreed within 0.05 eV on a centre and 1 point on a share nine times in ten, but another choice of orbitals often changes a share by 10 to 60% of itself, and typically moves a centre by 0.1 eV, or by 0.3 for an early metal's d and 0.7 for a metal's p."}, "notes": ["Our DFT code projects the states on free atoms' orbitals, made orthogonal by Löwdin's method, and our own script averages over energy, so counts and shares are approximate.", "A shell's centre is the mean energy of the middle 80% of its filled states, over all its element's atoms, and its marks are the means around their 10% and 90% points. Its count includes its share of the bonds, so a formally empty shell has one too.", "Energies are from the Fermi level, and states are counted down to −12 eV, or −17 for Hf 5d. A shell may have gaps between its marks, so its centre is a mean and needn't be a level. Weight in a distant band can pull a mark far out, and the centre too.", "Densities of states are of both spins, and are converged to about 5%, except beside narrow peaks and in dips. Those at the Fermi level are averaged over about 0.1 eV, so beside a steep edge they take in its tail.", "The rest of the states lies in shells that aren't named, such as most elements' outer s, or in no orbital, as between the atoms. Most metals' empty p shells aren't projected on, so their neighbours' counts and shares take in part of that weight.", "The empty d shell of Sr is projected on for the shares, and not for the counts.", "The d shell of Sr is wide enough to take in part of the neighbours' states, so its weight at the Fermi level can be too high.", "These states are calculated without spin–orbit coupling, which would split Hf 5d and Pt 5d."], "structure": {"cell": {"a": 4.627, "c": 10.923}, "sites": [["Sr", "2a", 0, 0, 0], ["Hf", "4d", 0, 0.5, 0.25], ["Pt", "4e", 0, 0, 0.3752]], "relaxed_in": "r²SCAN", "starting_structure": "a calculated one from the Alexandria database"}, "values": {"filled_shells": {"Hf 5d": {"electrons_per_atom": 3.1, "centre_eV": -2.62, "lower_mark_eV": -5.0, "upper_mark_eV": -0.4}, "Pt 5d": {"electrons_per_atom": 8.9, "centre_eV": -4.34, "lower_mark_eV": -5.1, "upper_mark_eV": -3.2}}, "states_at_the_fermi_level_per_eV_per_atom": 0.55, "mean_states_per_eV_per_atom_in_ranges_from_the_fermi_level": {"−1.5 to 0 eV": 0.53, "−0.3 to 0 eV": 0.39, "0 to 0.3 eV": 0.71, "0 to 1.5 eV": 0.86}, "shares_at_the_fermi_level_percent": {"Hf 5d": 45, "Sr 4d": 22, "Pt 5d": 9, "the rest": 24}, "states_at_the_fermi_level_per_eV_per_atom_of_its_element": {"Sr 4d": 0.61, "Hf 5d": 0.62, "Pt 5d": 0.12}}, "ground_state": {"method": "r²SCAN", "program": "our DFT code", "energy_above_hull_meV_per_atom": 67, "magnetic_order": "none"}, "notes_on_the_results": {"notes": ["Within 1.5 eV of the Fermi level the density of states, per eV and atom and averaged over about 0.1 eV, is highest (1.80) at +1.45 eV. Within 1.5 eV of the Fermi level it is lowest (0.30) at −1.45 eV."]}, "run_times": {"this_property": ["Our DFT code, r²SCAN single point with density of states, 2 runs (5 atoms, 8×8×8 k-mesh, 16×16×16 k-mesh for the density of states): 31 s each on 4 vCPUs (AMD EPYC).", "Of these, the runs added for the analysis of the shells (methods run: r²SCAN) used 2.1 vCPU-minutes.", "Of these, the runs added for the analysis of the Fermi level (methods run: r²SCAN) used 2.1 vCPU-minutes.", "A calculation may also rest on runs that weren't added for it."]}}